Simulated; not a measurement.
{"formula": "AgAlSeS", "space_group": "Cc", "property": "surface energy and band edges", "of": {"face": "(1 1 -1)", "terminations": ["Ag, with S at 0.48 Å beneath it as cut", "Se, with Al at 0.45 Å beneath it as cut"]}, "method": {"name": "r²SCAN on a slab, with HSE06 for the band edges that are marked so", "program": "dft", "known_error": "In our tests on ten faces, ionisation energies were on average 0.4 eV off in HSE06 and 0.8 in r²SCAN, and up to 1.1 and 1.7 too low (MgO), and seven faces' affinities 0.3 and 0.4 eV off on average, and up to 0.9 and 1.2; the surface energy is untested."}, "notes": ["The cut breaks 8.4 Ag–Se (2.67 to 2.69 Å) and 2.8 Al–S (2.27 Å) bonds per nm², for the two new faces together.", "The slab's two sides differ, so its energy and stress are their means, and any pair of numbers is in the order of the terminations.", "The slab is bare and stoichiometric. A learned potential (PET-OMat) chose its cut and starting positions, from which r²SCAN relaxed it, with its middle held. A reconstruction may have been missed.", "The remaining notes are on the crystal's structure and ground state.", "r²SCAN puts Cu's and Ag's filled d levels too high, so such a compound's gap is typically 0.6 to 1.1 eV too narrow, and can close."], "values": {"mean_surface_energy_J_per_m2": 0.47, "ionisation_energy_eV": [5.95, 6.23], "electron_affinity_eV": [3.83, 4.11], "ionisation_energy_hse06_eV": [6.37, 6.65], "electron_affinity_hse06_eV": [3.68, 3.96], "mean_tensile_surface_stress_averaged_over_directions_N_per_m": 0.0, "outer_atoms_move_out_from_slab_middle_A": [{"Ag": -0.8}, {"Se": -0.05}]}, "structure": {"cell": {"a": 8.291, "b": 8.303, "c": 6.677, "beta": 127.36}, "sites": [["Ag", "4a", 0, 0.1414, 0], ["Al", "4a", 0.016, 0.3799, 0.5011], ["Se", "4a", 0.1545, 0.1399, 0.747], ["S", "4a", 0.1173, 0.4013, 0.2543]], "relaxed_in": "r²SCAN", "starting_structure": "a calculated one, made by putting other elements into a structure from the Materials Project or the Crystallography Open Database and relaxing it with the learned potential PET-OMat", "slab": {"atoms": 32, "thickness_A": 20.4, "surface_cell": {"a": 5.87, "b": 6.74, "gamma": 115.2}}}, "ground_state": {"method": "r²SCAN", "program": "dft", "energy_above_hull_meV_per_atom": 4, "magnetic_order": "none"}, "notes_on_the_results": {"notes": ["Another cut of this face gives 0.49 J/m², as the mean of its two sides."]}, "run_times": {"this_property": ["The learned potential PET-OMat, first guess at the structure, which DFT may not use (8 atoms): 9 s on 4 vCPUs (Intel Xeon).", "The learned potential PET-OMat, screening and relaxations of candidate slabs, 3 runs (at most 128 atoms): from 69 s (1 face) to 5.1 min (13 faces) on 16 vCPUs (AMD EPYC), summing to 7.5 min.", "r²SCAN single point, 14 runs (cell with vacuum): from 15 s (24 atoms, 12 k-points) to 31 s (32 atoms, 12 k-points) on 16 vCPUs (AMD EPYC), summing to 5.0 min.", "r²SCAN single point, 11 runs: from 11 s (8 atoms, 54 k-points) to 49 s (24 atoms, 9 k-points, cell with vacuum) on 4 vCPUs (AMD EPYC), summing to 4.7 min.", "r²SCAN relaxation in a fixed cell, 12 runs (9 k-points, cell with vacuum): from 18 s (24 atoms, 5 steps) to 43 s (32 atoms, 6 steps) on 16 vCPUs (AMD EPYC), summing to 5.7 min.", "r²SCAN single point with band energies, 6 runs (cell with vacuum): from 60 s (40 atoms, 9 k-points, bands at 20 k-points) to 69 s (32 atoms, 12 k-points, bands at 29 k-points) on 16 vCPUs (AMD EPYC), summing to 6.4 min.", "r²SCAN single point with band energies, 2 runs (8 atoms, bands at 1 k-point): 7 s (45 k-points) and 10 s (60 k-points) on 4 vCPUs (AMD EPYC).", "HSE06 single point with band energies (8 atoms, 60 k-points, bands at 3 k-points): 26 s on 16 vCPUs (AMD EPYC).", "HSE06 single point, 6 runs (24 atoms, cell with vacuum): from 2.8 min (4 k-points) to 4.9 min (6 k-points) on 16 vCPUs (AMD EPYC), summing to 25 min.", "Together these used 14 vCPU-hours.", "These runs were for 6 cuts of its faces together."]}}